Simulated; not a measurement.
{"formula": "Na7In3Se8", "space_group": "P-1", "property": "spin–orbit splittings at the band edges", "method": {"name": "r²SCAN with spin–orbit coupling", "program": "dft", "known_error": "In our tests on 11 semiconductors with no atom heavier than tellurium, r²SCAN's split-off energies were typically 5% under the measured ones (in Carrier and Wei, arXiv:cond-mat/0403409), while its gaps are usually too narrow, and its spin splittings have had only one test against measurement (Sakano et al., arXiv:1205.3005)."}, "notes": ["The bands, and so the gap, were made self-consistent with spin–orbit coupling, with no atom moved.", "The crystal has an inversion, which with time reversal keeps every level twofold, so no band's spins are split.", "The remaining notes are on the crystal's structure and ground state.", "The gap in r²SCAN+rVV10 is typically 20 to 30% too narrow, by our tests."], "values": {"r²SCAN_gap_without_the_coupling_eV": 1.72, "r²SCAN_gap_with_the_coupling_eV": 1.66, "valence_top_at": "Γ", "conduction_bottom_at": "Γ", "valence_spin_splitting_meV": 0, "valence_spin_splitting_coefficient_α_eV_Å": 0, "conduction_spin_splitting_meV": 0, "conduction_spin_splitting_coefficient_α_eV_Å": 0}, "structure": {"cell": {"a": 6.619, "b": 10.401, "c": 13.484, "alpha": 91.66, "beta": 90.17, "gamma": 90.33}, "sites": [["Na", "2i", 0.0163, 0.3771, 0.134], ["Na", "2i", 0.0215, 0.1401, 0.3762], ["Na", "2i", 0.2201, 0.89, 0.2263], ["Na", "2i", 0.2324, 0.3855, 0.7342], ["Na", "2i", 0.249, 0.6371, 0.4801], ["Na", "2i", 0.2421, 0.129, 0.983], ["Na", "2i", 0.3499, 0.3732, 0.3214], ["In", "2i", 0.3626, 0.6179, 0.0662], ["In", "2i", 0.3643, 0.1128, 0.5737], ["In", "2i", 0.372, 0.8447, 0.8055], ["Se", "2i", 0.2272, 0.6615, 0.6962], ["Se", "2i", 0.2393, 0.6148, 0.2444], ["Se", "2i", 0.242, 0.8344, 0.9924], ["Se", "2i", 0.2432, 0.3337, 0.5228], ["Se", "2i", 0.247, 0.0774, 0.7567], ["Se", "2i", 0.2458, 0.1572, 0.1931], ["Se", "2i", 0.2465, 0.9222, 0.4525], ["Se", "2i", 0.2472, 0.4185, 0.9532]], "relaxed_in": "r²SCAN+rVV10", "starting_structure": "a measured one from the Crystallography Open Database"}, "ground_state": {"method": "r²SCAN+rVV10", "program": "dft", "energy_above_hull_meV_per_atom": 1, "magnetic_order": "none"}, "notes_on_the_results": {"notes": ["Without the coupling, neither edge is a threefold level that lies clear of the other bands, so no split-off energy is given."]}, "run_times": {"this_property": ["r²SCAN single point, 2 runs (36 atoms): 8 s (12 k-points) and 29 s (48 k-points) on 16 vCPUs (AMD EPYC).", "r²SCAN single point with band energies, 2 runs (36 atoms, 12 k-points): 15 s (bands at 7 k-points) and 33 s (bands at 61 k-points) on 16 vCPUs (AMD EPYC).", "r²SCAN+SOC single point with band energies (36 atoms, 12 k-points, with a search for the band edges over many further k-points): 67 s on 16 vCPUs (AMD EPYC).", "Together these used 41 vCPU-minutes."]}}